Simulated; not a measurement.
{"formula": "In10RhS10", "space_group": "Pbam", "property": "band gap", "method": {"name": "HSE06, without phonons or spin–orbit coupling", "program": "dft", "known_error": "In our tests HSE06 left no gap in two magnets that are measured to have one of about 1 eV or more."}, "notes": ["The calculation keeps the crystal's symmetry, so it could miss a gap that needs orbitals or charges to order, or atoms to pair.", "The remaining notes are on the crystal's structure and ground state.", "r²SCAN+rVV10 can give a metal moments that are too large, or that the real one lacks, and can choose the wrong order."], "caution": "The crystal's structure or ground state is in some doubt; see the notes after the results.", "structure": {"cell": {"a": 11.362, "b": 11.862, "c": 7.585}, "sites": [["In", "4e", 0, 0, 0.2227], ["In", "4g", 0.1464, 0.3368, 0], ["In", "4h", 0.137, 0.277, 0.5], ["In", "8i", 0.1255, 0.5827, 0.2495], ["Rh", "2c", 0, 0.5, 0], ["S", "4g", 0.1169, 0.882, 0], ["S", "4h", 0.0802, 0.7234, 0.5], ["S", "4h", 0.2286, 0.4603, 0.5], ["S", "8i", 0.1625, 0.1681, 0.2259]], "relaxed_in": "r²SCAN+rVV10", "starting_structure": "a calculated one from the Open Quantum Materials Database"}, "values": {"band_gap_eV": 0.0}, "ground_state": {"method": "r²SCAN+rVV10", "program": "dft", "energy_above_hull_meV_per_atom": 66, "band_gap_eV": 0.0, "magnetic_order": "ferromagnetic", "kind_of_order_is_decided_in_this_method": false}, "notes_on_the_results": {"notes": ["The valence and conduction bands overlap, by at least 0.47 eV.", "It isn't counted as a half-metal in HSE06: the minority spin has a gap of 0.16 eV, but the Fermi level lies at or beyond its upper edge.", "The remaining notes are on the crystal's structure and ground state.", "The magnetic order is undecided, since a rougher run with opposed spins, which are slight within the atomic spheres, ended near or below parallel spins and wasn't followed up."]}, "run_times": {"this_property": ["HSE06 single point with band energies (42 atoms, 4 k-points, bands at 8 k-points, spin-polarised): 1.7 min on 32 vCPUs (Intel Xeon).", "PBEsol+U single point (42 atoms, 4 k-points, spin-polarised): 22 s on 4 vCPUs (Intel Xeon).", "HSE06 single point (42 atoms, 4 k-points, spin-polarised): 55 s on 32 vCPUs (Intel Xeon).", "Together these used 85 vCPU-minutes."]}}